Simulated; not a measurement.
{"formula": "PbSe", "space_group": "Fm-3m", "property": "the electronic and static permittivities, Born charges and optical vibrations at Γ", "method": {"name": "the dielectric response, starting from the crystal as relaxed in BLYP", "program": "our DFT code", "run_in": "BLYP", "as_run": ["Our DFT code calculated the response to a field and the vibrations at Γ by perturbation theory in BLYP, for the relaxed crystal."], "by_quantity": ["birefringence: BLYP, of the electrons alone, at long wavelengths; in size", "refractive index: BLYP, of the electrons alone, at long wavelengths"], "in_general": "Perturbation theory gives the electronic permittivity and, except in most magnets, the Born charges. Where it can't take the ground state's functional, another stands in. Harmonic vibrations give the ions' part. Against measurements, r²SCAN's electronic permittivity was typically 5% off (HSE06's 2%), at worst 31% high or 66% low, and the top frequency 3%. Across 120 crystals, r²SCAN's static permittivity was typically 4% off below 20, and 21% above. Our DFT code gives the electrons' response and force constants. A repeat uses VASP. Our own scripts take slopes where runs give only forces or Berry phases, impose symmetry and sum rules, find the modes, and apply Gonze and Lee's formulas."}, "notes": ["Our DFT code calculated the response to a field and the vibrations at Γ by perturbation theory in BLYP, for the relaxed crystal."], "caution": "Some of these results are doubtful; see the notes after them.", "structure": {"cell": {"a": 6.358}, "sites": [["Pb", "4a", 0, 0, 0], ["Se", "4b", 0.5, 0.5, 0.5]], "relaxed_in": "BLYP", "starting_structure": "a measured one from the Crystallography Open Database"}, "values": {"electronic_permittivity": 17.92, "static_permittivity": null, "refractive_index": 4.233, "birefringence": 0, "lowest_optical_vibration_at_Γ_in_cm⁻¹": -38, "highest_vibration_at_Γ_without_the_longitudinal_shift_in_cm⁻¹": -38, "highest_vibration_at_Γ_with_the_longitudinal_shift_in_cm⁻¹": 128}, "notes_on_the_results": {"notes": ["Electronic permittivity ε∞, with the ions held: 17.92. Well below the gap and above the vibrations, the mean gives a refractive index of 4.233. In BLYP, whose gaps are usually too narrow, the least direct gap is only 0.69 eV, and spin–orbit coupling is left out, so the index and the figures that follow from it may be far off.", "Born charges in e, as means over directions: Pb +4.88, Se −4.88.", "The static permittivity is too unsure to count as a result. A vibration at Γ is imaginary, at 38i cm⁻¹, so in BLYP the crystal would distort, unless zero-point motion or heat holds it. The ions' response holds only at a minimum. Moving the atoms along the vibration at 38i cm⁻¹ would lower the space group to I4mm, R3m or Imm2, or further, depending on how its components are combined. From the electrons and the real vibrations alone, the static permittivity would be 17.9.", "Optical vibrations at Γ, without the longitudinal shift, in cm⁻¹: 38i* (×3). Those marked * are infrared-active. With the field that a long polar wave brings, the highest frequency in any direction is 128 cm⁻¹."], "on_the_method": {"caveats": ["In BLYP, whose gaps are usually too narrow, the least direct gap is only 0.69 eV, and spin–orbit coupling is left out, so the index and the figures that follow from it may be far off.", "The static permittivity is too unsure to count as a result. A vibration at Γ is imaginary, at 38i cm⁻¹, so in BLYP the crystal would distort, unless zero-point motion or heat holds it."]}}, "run_times": {"this_calculation": ["Our DFT code, BLYP DFPT Γ-point phonons, permittivity and Born charges with their ground state (2 atoms, 9×9×9 k-mesh, 10×10×10 k-mesh for the field's response in a reduced basis): 26 s on 4 vCPUs (Intel Xeon).", "Our DFT code, BLYP DFPT Γ-point phonons with their ground state (2 atoms, 13×13×13 k-mesh): 14 s on 4 vCPUs (Intel Xeon).", "Together these used 2.7 vCPU-minutes."]}}